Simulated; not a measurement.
{"formula": "NaYbP2S6", "space_group": "P-1", "property": "magnetic order and moments", "units": {"net spin moment": "μB per formula unit", "spin moment of Yb": "μB"}, "notes": ["An atom's calculated moment is the spin within a sphere whose radius is about 0.4 of its shortest bond. That isn't what is measured: in an ionic crystal it leaves out part of the ion's spin, a tenth in one test. So no difference from a measured moment is worked out.", "The measured volume is a single paper's, mostly at room temperature, and other papers' can differ from it by 1 or 2%.", "A ground state's magnetic order is among collinear orders.", "A ground state's net spin moment is of the spins alone.", "A ground state's spin moment of Yb is of the spin within an atomic sphere.", "A hybrid's magnetic order is among a few collinear orders from r²SCAN's search.", "The starting structure is a measured one from the Crystallography Open Database, with 20 atoms in the primitive cell.", "Each ground state has the lowest of a few collinear magnetic orders, which needn't be the real crystal's.", "A method without structure_from relaxed the crystal itself. Its time sums all of its runs on this crystal, with any search of magnetic orders. A method with structure_from starts from that ground state, whose runs its time leaves out, and so does one with relaxed_again_from, which then relaxes the crystal by its own method. Runs on elements and free atoms, which many crystals share, are mostly left out too. Machines differ, so like runs' times can differ severalfold. K-points are counted before symmetry."], "notes_on_several_methods": [{"methods": ["LDA", "BLYP", "PBE", "PBEsol", "revPBE", "RPBE", "BEEF-vdW", "optB86b-vdW", "optB88-vdW", "PBE+D3", "rev-vdW-DF2", "revPBE+D3", "rVV10", "vdW-DF-cx", "vdW-DF2", "vdW-DF3-opt2", "MS2", "r²SCAN", "r²SCAN+D3", "r²SCAN+D4", "r²SCAN+rVV10", "SCAN"], "note": "The ground state's runs didn't search the filling of the open d or f shell, so a state of lower energy, perhaps with a gap, may have been missed."}], "calculated": {"the local density approximation": [{"method": "LDA", "program": "our DFT code", "qualified_as": {"magnetic order": "undecided"}, "values": {"magnetic order": "ferromagnetic", "net spin moment": 0.86, "spin moment of Yb": 0.51}, "volume_above_measured_percent": -5.7, "vCPU_hours": 14, "longest_run": "Our DFT code, LDA single point (40 atoms, 48 k-points, spin-polarised, light settings): 12 min on 16 vCPUs (Intel Xeon)"}], "GGAs": [{"method": "BLYP", "program": "our DFT code", "qualified_as": {"magnetic order": "undecided"}, "values": {"magnetic order": "ferromagnetic", "net spin moment": 0.99, "spin moment of Yb": 0.49}, "volume_above_measured_percent": 18.6, "vCPU_hours": 19, "longest_run": "Our DFT code, BLYP relaxation (20 atoms, 90 k-points, spin-polarised, 20 steps): 24 min on 16 vCPUs (Intel Xeon)"}, {"method": "PBE", "program": "VASP 6.6.1", "qualified_as": {"magnetic order": "undecided"}, "values": {"magnetic order": "ferromagnetic", "net spin moment": 0.98, "spin moment of Yb": 0.53}, "volume_above_measured_percent": 7.4}, {"method": "PBE", "program": "our DFT code", "values": {"magnetic order": "ferromagnetic", "net spin moment": 0.97, "spin moment of Yb": 0.52}, "volume_above_measured_percent": 7.7, "vCPU_hours": 19, "longest_run": "Our DFT code, PBE relaxation (20 atoms, 90 k-points, spin-polarised, 10 steps): 16 min on 16 vCPUs (Intel Xeon)"}, {"method": "PBEsol", "program": "our DFT code", "qualified_as": {"magnetic order": "undecided"}, "values": {"magnetic order": "ferromagnetic", "net spin moment": 0.93, "spin moment of Yb": 0.53}, "volume_above_measured_percent": -0.4, "vCPU_hours": 13, "longest_run": "Our DFT code, PBEsol single point (40 atoms, 108 k-points, spin-polarised): 4.8 min on 16 vCPUs (Intel Xeon)"}, {"method": "PBEsol", "program": "VASP 6.6.1", "qualified_as": {"magnetic order": "undecided"}, "values": {"magnetic order": "ferromagnetic", "net spin moment": 0.94, "spin moment of Yb": 0.54}, "volume_above_measured_percent": 0.0}, {"method": "revPBE", "program": "our DFT code", "qualified_as": {"magnetic order": "undecided"}, "values": {"magnetic order": "ferromagnetic", "net spin moment": 0.99, "spin moment of Yb": 0.5}, "volume_above_measured_percent": 15.2, "vCPU_hours": 15, "longest_run": "Our DFT code, revPBE relaxation (20 atoms, 90 k-points, spin-polarised, 11 steps): 11 min on 16 vCPUs (Intel Xeon)"}, {"method": "RPBE", "program": "our DFT code", "qualified_as": {"magnetic order": "undecided"}, "values": {"magnetic order": "ferromagnetic", "net spin moment": 0.99, "spin moment of Yb": 0.5}, "volume_above_measured_percent": 17.4, "vCPU_hours": 30, "longest_run": "Our DFT code, RPBE relaxation (20 atoms, 90 k-points, spin-polarised, 12 steps): 10 min on 16 vCPUs (Intel Xeon)"}], "GGAs with dispersion forces": [{"method": "BEEF-vdW", "program": "VASP 6.6.1", "qualified_as": {"magnetic order": "undecided"}, "values": {"magnetic order": "ferromagnetic", "net spin moment": 0.97, "spin moment of Yb": 0.47}, "volume_above_measured_percent": 8.7}, {"method": "optB86b-vdW", "program": "VASP 6.6.1", "qualified_as": {"magnetic order": "undecided"}, "values": {"magnetic order": "ferromagnetic", "net spin moment": 0.94, "spin moment of Yb": 0.52}, "volume_above_measured_percent": -0.3}, {"method": "optB88-vdW", "program": "VASP 6.6.1", "qualified_as": {"magnetic order": "undecided"}, "values": {"magnetic order": "ferromagnetic", "net spin moment": 0.94, "spin moment of Yb": 0.51}, "volume_above_measured_percent": 2.4}, {"method": "PBE+D3", "program": "our DFT code", "qualified_as": {"magnetic order": "undecided"}, "values": {"magnetic order": "ferromagnetic", "net spin moment": 0.93, "spin moment of Yb": 0.53}, "volume_above_measured_percent": -1.8, "vCPU_hours": 21, "longest_run": "Our DFT code, PBE+D3 relaxation (20 atoms, 90 k-points, spin-polarised, 9 steps): 14 min on 16 vCPUs (Intel Xeon)"}, {"method": "rev-vdW-DF2", "program": "VASP 6.6.1", "qualified_as": {"magnetic order": "undecided"}, "values": {"magnetic order": "ferromagnetic", "net spin moment": 0.94, "spin moment of Yb": 0.52}, "volume_above_measured_percent": 1.4}, {"method": "revPBE+D3", "program": "our DFT code", "qualified_as": {"magnetic order": "undecided"}, "values": {"magnetic order": "ferromagnetic", "net spin moment": 0.92, "spin moment of Yb": 0.54}, "volume_above_measured_percent": -4.7, "vCPU_hours": 27, "longest_run": "Our DFT code, revPBE+D3 single point (40 atoms, 112 k-points, spin-polarised): 10 min on 32 vCPUs (Intel Xeon)"}, {"method": "rVV10", "program": "VASP 6.6.1", "qualified_as": {"magnetic order": "undecided"}, "values": {"magnetic order": "ferromagnetic", "net spin moment": 0.96, "spin moment of Yb": 0.55}, "volume_above_measured_percent": 3.6}, {"method": "vdW-DF-cx", "program": "VASP 6.6.1", "qualified_as": {"magnetic order": "undecided"}, "values": {"magnetic order": "ferromagnetic", "net spin moment": 0.94, "spin moment of Yb": 0.52}, "volume_above_measured_percent": -0.4}, {"method": "vdW-DF2", "program": "VASP 6.6.1", "qualified_as": {"magnetic order": "undecided"}, "values": {"magnetic order": "ferromagnetic", "net spin moment": 0.98, "spin moment of Yb": 0.51}, "volume_above_measured_percent": 12.2}, {"method": "vdW-DF3-opt2", "program": "VASP 6.6.1", "qualified_as": {"magnetic order": "undecided"}, "values": {"magnetic order": "ferromagnetic", "net spin moment": 0.93, "spin moment of Yb": 0.52}, "volume_above_measured_percent": 0.1}], "meta-GGAs": [{"method": "MS2", "program": "VASP 6.6.1", "qualified_as": {"magnetic order": "undecided", "net spin moment": "in its own antiferromagnetic order"}, "caution": "Some of these results are doubtful; see the notes after them.", "values": {"magnetic order": "antiferromagnetic", "net spin moment": 0.0, "spin moment of Yb": 0.73}, "volume_above_measured_percent": 3.1, "notes_on_the_results": {"notes": ["The order that is lowest in the list has no final run to set against this one, so the pattern of the opposed spins is in doubt."]}}, {"method": "r²SCAN", "program": "our DFT code", "qualified_as": {"magnetic order": "undecided"}, "values": {"magnetic order": "ferromagnetic", "net spin moment": 1.0, "spin moment of Yb": 0.68}, "volume_above_measured_percent": 3.6, "vCPU_hours": 101, "longest_run": "Our DFT code, r²SCAN relaxation (20 atoms, 90 k-points, spin-polarised, 9 steps): 31 min on 16 vCPUs (Intel Xeon)"}, {"method": "r²SCAN", "program": "VASP 6.6.1", "qualified_as": {"magnetic order": "undecided"}, "values": {"magnetic order": "ferromagnetic", "net spin moment": 1.0, "spin moment of Yb": 0.68}, "volume_above_measured_percent": 3.5}, {"method": "r²SCAN+D3", "program": "our DFT code", "qualified_as": {"magnetic order": "undecided"}, "values": {"magnetic order": "ferromagnetic", "net spin moment": 0.99, "spin moment of Yb": 0.69}, "volume_above_measured_percent": -0.2, "vCPU_hours": 82, "longest_run": "Our DFT code, r²SCAN+D3 relaxation (20 atoms, 90 k-points, spin-polarised, 10 steps): 32 min on 16 vCPUs (Intel Xeon)"}, {"method": "r²SCAN+D4", "program": "our DFT code", "qualified_as": {"magnetic order": "undecided"}, "values": {"magnetic order": "ferromagnetic", "net spin moment": 0.99, "spin moment of Yb": 0.68}, "volume_above_measured_percent": 1.0, "vCPU_hours": 71, "longest_run": "Our DFT code, r²SCAN+D4 relaxation (20 atoms, 90 k-points, spin-polarised, 10 steps): 28 min on 16 vCPUs (Intel Xeon)"}, {"method": "r²SCAN+rVV10", "program": "our DFT code", "qualified_as": {"magnetic order": "undecided"}, "values": {"magnetic order": "ferromagnetic", "net spin moment": 0.99, "spin moment of Yb": 0.69}, "volume_above_measured_percent": 0.4, "vCPU_hours": 78, "longest_run": "Our DFT code, r²SCAN+rVV10 relaxation (20 atoms, 90 k-points, spin-polarised, 10 steps): 22 min on 16 vCPUs (Intel Xeon)"}, {"method": "SCAN", "program": "VASP 6.6.1", "qualified_as": {"magnetic order": "undecided", "net spin moment": "in its own antiferromagnetic order"}, "values": {"magnetic order": "antiferromagnetic", "net spin moment": 0.0, "spin moment of Yb": 0.68}, "volume_above_measured_percent": 2.1}], "hybrid functionals": [{"method": "HSE06", "program": "our DFT code", "qualified_as": {"magnetic order": "undecided"}, "values": {"magnetic order": "ferromagnetic", "net spin moment": 1.0, "spin moment of Yb": 0.98}, "volume_above_measured_percent": 3.6, "vCPU_hours": 699, "longest_run": "Our DFT code, HSE06 relaxation (40 atoms, 8 k-points, spin-polarised, 6 steps): 5.6 h on 32 vCPUs (Intel Xeon)"}, {"method": "HSE06+D3", "program": "our DFT code", "qualified_as": {"magnetic order": "undecided"}, "values": {"magnetic order": "ferromagnetic", "net spin moment": 1.0, "spin moment of Yb": 0.98}, "volume_above_measured_percent": -5.0, "vCPU_hours": 704, "longest_run": "Our DFT code, HSE06+D3 relaxation (40 atoms, 8 k-points, spin-polarised, 8 steps): 3.2 h on 32 vCPUs (Intel Xeon)"}, {"method": "PBE0", "program": "our DFT code", "qualified_as": {"magnetic order": "undecided"}, "values": {"magnetic order": "ferromagnetic", "net spin moment": 1.0, "spin moment of Yb": 0.98}, "volume_above_measured_percent": 3.4, "vCPU_hours": 662, "longest_run": "Our DFT code, PBE0 relaxation (40 atoms, 9 k-points, spin-polarised, 9 steps): 4.3 h on 32 vCPUs (Intel Xeon)"}, {"method": "r²SCANh", "program": "our DFT code", "qualified_as": {"magnetic order": "undecided"}, "values": {"magnetic order": "ferromagnetic", "net spin moment": 1.0, "spin moment of Yb": 0.89}, "volume_above_measured_percent": 2.5, "vCPU_hours": 462, "longest_run": "Our DFT code, r²SCANh relaxation (40 atoms, 8 k-points, spin-polarised, 6 steps): 3.1 h on 32 vCPUs (Intel Xeon)"}]}, "without_a_value": [{"methods": ["HSEsol in our DFT code", "B3LYP in our DFT code", "r²SCAN in ABINIT", "revTPSS in VASP", "r²SCAN-L in VASP", "OFR2 in VASP"], "why": "It gave no result. The electrons did not reach self-consistency."}, {"methods": ["r²SCAN0 in our DFT code", "LAK in VASP"], "why": "It gave no result. It was stopped before it finished."}, {"methods": ["AM05 in VASP"], "why": "It gave no result. The electrons settled in another state when the bands were calculated."}, {"methods": ["linear response for U and V", "linear response for U and V in r²SCAN"], "why": "Our set-up doesn't run it: Linear response is set up here to give a U to the d shells of Sc to Cu, Y to Ag and Hf to Au, and this crystal has none of those."}]}